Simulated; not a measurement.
{"formula": "Cs2Be2AsP", "space_group": "Cm", "property": "refractive index and optical absorption", "method": {"name": "r²SCAN+rVV10 by independent particles, moved to HSE06's gap, without excitons, local fields, phonons or spin–orbit coupling", "program": "dft", "known_error": "In our tests on 54 crystals with direct gaps over 1.2 eV, it missed the refractive index measured below the gap by 3% on average, while Abbe numbers were about a quarter too high, and absorption near the edge was often only half the measured."}, "notes": ["The onsets share the error of HSE06's gap. In our tests on 150 semiconductors to which it gave 1 to 4 eV, HSE06 missed the measured gap by 0.3 eV on average, and was up to about 1 eV too narrow in ionic ones.", "Coordinates of k are in the reciprocal axes of the conventional cell.", "The remaining notes are on the crystal's structure and ground state.", "The gap in r²SCAN+rVV10 is typically 20 to 30% too narrow, by our tests."], "values": {"refractive_index_at_long_wavelengths": 2.39, "electronic_permittivity": 5.72, "refractive_index_at_589_nm": 2.65, "refractive_index_at_589_nm_by_polarisation": {"at 30° from c": 2.28, "at 47° from a": 2.73, "along b": 2.9}, "birefringence_at_long_wavelengths": 0.397, "birefringence_at_589_nm": 0.626, "abbe_number": null, "onset_of_direct_absorption_at_1_per_μm_eV": 2.7, "onset_above_band_gap_eV": 0.43, "onset_of_direct_absorption_at_10_per_μm_eV": 2.83, "direct_absorption_at_589_nm_per_μm": 0, "efficiency_of_an_ideal_solar_cell_0.5_μm_thick_by_direct_absorption_percent": 7.8}, "structure": {"cell": {"a": 13.84, "b": 3.807, "c": 6.566, "beta": 106.97}, "sites": [["Cs", "2a", 0, 0, 0], ["Cs", "2a", 0.1801, 0, 0.6217], ["Be", "2a", 0.3004, 0, 0.2234], ["Be", "2a", 0.869, 0, 0.3783], ["As", "2a", 0.4442, 0, 0.4969], ["P", "2a", 0.7335, 0, 0.1187]], "relaxed_in": "r²SCAN+rVV10", "starting_structure": "a calculated one from the Open Quantum Materials Database"}, "ground_state": {"method": "r²SCAN+rVV10", "program": "dft", "energy_above_hull_meV_per_atom": 1, "magnetic_order": "none"}, "notes_on_the_results": {"notes": ["Every transition is moved up by 0.37 eV, which makes the least direct gap 2.56 eV, as in HSE06. The band gap in HSE06 is 2.26 eV, and without phonons nothing is absorbed between the two.", "The transition across r²SCAN+rVV10's least direct gap, at a point near k = (0.56, 0, −0.21), is weak: its Kane energy 2|p|²/m is 0.29 eV, as a mean over polarisations. The first transition at that point whose mean Kane energy is 1 eV or more lies 0.44 eV higher.", "Some polarisation reaches 1 per μm at 2.66 eV, and at 2.87 eV all of them do, a spread of 0.21 eV. The first polarisation lies along b and the last at 26° from c, 90° apart.", "Up to 10 eV, the mean ε₂, smoothed by 0.1 eV, has a peak of 7.4 at 5.3 eV.", "The mean index rises by 0.3335 from 656 to 486 nm, for an Abbe number of 4.9, which doesn't count, since the crystal absorbs at or near those wavelengths.", "Sunlight (AM1.5G) offers 9.5 mA/cm² above the band gap of 2.26 eV, of which a film 500 nm thick on a mirror, with no reflection at its front, absorbs 4.4 by direct transitions. With only the radiative loss of a perfect absorber with that gap, a film's efficiency would be 7.8%. With so indirect a gap a real film also absorbs with a phonon's help, as silicon does, and could be far more efficient."]}, "run_times": {"this_property": ["HSE06 single point with band energies (6 atoms, 72 k-points, bands at 7 k-points): 13 s on 16 vCPUs (Intel Xeon).", "r²SCAN+rVV10 single point with independent-particle optics (6 atoms, 120 k-points, 60-point k-mesh for the optics, 52 bands, k·p interpolation between the k-points): 36 s on 4 vCPUs (Intel Xeon).", "r²SCAN+rVV10 single point with independent-particle optics (6 atoms, 120 k-points, 1 k-point for the optics, 12 empty bands): 28 s on 4 vCPUs (AMD EPYC).", "Together these used 7.7 vCPU-minutes."]}}